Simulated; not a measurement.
{"formula": "Ca3ZrSi2O9", "space_group": "P2_1/c", "property": "relaxed structure and ground state", "method": {"name": "PBE+D3", "program": "dft", "in_general": "The crystal is relaxed with density functional theory in a plane-wave PAW code, using PBE+D3, with spin. That is PBE, a GGA functional, with the D3(BJ) correction for dispersion forces. DFT starts from a learned potential's guess (PET-MAD or PET-OMat) where that lies near the starting structure, and from the starting structure too where the guess goes far. A few collinear magnetic orders are tried wherever a moment survives, and the relaxation keeps the starting symmetry unless such an order lowers it. All this is at 0 K, for perfectly ordered crystals, without zero-point energy, spin–orbit coupling or a Hubbard U."}, "structure": {"cell": {"a": 7.377, "b": 10.202, "c": 10.423, "beta": 91.09}, "sites": [["Ca", "4e", 0.1181, 0.1728, 0.089], ["Ca", "4e", 0.3647, 0.0784, 0.3873], ["Ca", "4e", 0.3735, 0.6954, 0.3997], ["Zr", "4e", 0.1229, 0.5649, 0.1144], ["Si", "4e", 0.1665, 0.6231, 0.6824], ["Si", "4e", 0.4007, 0.1345, 0.8101], ["O", "4e", 0.0845, 0.0056, 0.2528], ["O", "4e", 0.0958, 0.1109, 0.5115], ["O", "4e", 0.1049, 0.7363, 0.2436], ["O", "4e", 0.1414, 0.6191, 0.5289], ["O", "4e", 0.3051, 0.5014, 0.2635], ["O", "4e", 0.3435, 0.6088, 0.0152], ["O", "4e", 0.355, 0.2346, 0.2258], ["O", "4e", 0.3787, 0.1663, 0.9609], ["O", "4e", 0.3834, 0.605, 0.7268]], "relaxed_in": "PBE+D3", "starting_structure": "a measured one from the Crystallography Open Database", "before_relaxation": {"space_group": "P2_1/c", "cell": {"a": 7.36, "b": 10.177, "c": 10.451, "beta": 90.87}, "sites": [["Ca", "4e", 0.1198, 0.1744, 0.0884], ["Ca", "4e", 0.3699, 0.0807, 0.3845], ["Ca", "4e", 0.3753, 0.693, 0.4006], ["Zr", "4e", 0.1245, 0.5629, 0.1148], ["Si", "4e", 0.166, 0.624, 0.6811], ["Si", "4e", 0.4, 0.135, 0.8074], ["O", "4e", 0.0825, 0.0033, 0.2541], ["O", "4e", 0.0976, 0.1113, 0.5056], ["O", "4e", 0.1069, 0.7366, 0.2432], ["O", "4e", 0.1391, 0.6206, 0.531], ["O", "4e", 0.3119, 0.501, 0.2603], ["O", "4e", 0.3404, 0.609, 0.0117], ["O", "4e", 0.3557, 0.2356, 0.2253], ["O", "4e", 0.3791, 0.1636, 0.9566], ["O", "4e", 0.3824, 0.6058, 0.7243]]}}, "values": {"volume_Å3_per_atom": 13.07, "density_g_per_cm3": 3.49, "formation_energy_eV_per_atom": -3.207, "band_gap_eV": 4.66, "least_direct_gap_eV": 4.72, "magnetic_order": "none"}, "measured": ["Measured at an unlisted temperature: a = 7.360 Å, b = 10.177 Å, c = 10.451 Å and β = 90.87° (Journal of Solid State Chemistry, 1995; COD 9012205). The relaxed volume is 0.2% larger. In the measured cell, the relaxed fractional coordinates put every atom within 0.07 Å of its measured place."], "notes_on_the_results": {"notes": ["Relaxed Ca₃ZrSi₂O₉: space group P2_1/c, 60 atoms in the primitive cell, 13.07 Å³ per atom, 3.49 g/cm³", "Neighbours: Ca1 has 7 O (6 at 2.32 to 2.51 and 1 at 3.05 Å). Ca2 has 8 O at 2.32 to 3.03 Å. Ca3 has 7 O at 2.33 to 2.72 Å. Zr has 6 O at 1.99 to 2.21 Å [ZrO₆ octahedron, uneven bonds, angles 77 to 104°]. Si1 and Si2 have 4 O at 1.61 to 1.67 Å [SiO₄ tetrahedron, angles 99 to 117°]. O1 and O3 have 1 Si at 1.63 to 1.64 Å, 1 Zr at 2.17 to 2.21 Å and 2 Ca at 2.43 to 2.59 Å. O2 has 2 Zr at 2.10 and 2.11 Å (101° apart) and 2 Ca at 2.35 and 2.41 Å. O4 has 1 Si at 1.61 Å and 3 Ca (1 at 2.32, 1 at 2.33 and 1 at 3.05 Å). O5 has 1 Si at 1.63 Å, 1 Zr at 2.14 Å (Si–O–Zr 138°) and 2 Ca at 2.48 and 3.03 Å. O6 has 1 Zr at 1.99 Å and 3 Ca (2 at 2.34 and 1 at 2.38 Å). O7 has 1 Si at 1.63 Å and 3 Ca (2 at 2.32 and 1 at 2.45 Å). O8 has 1 Si at 1.62 Å and 3 Ca (1 at 2.33, 1 at 2.36 and 1 at 2.72 Å). O9 has 2 Si at 1.67 Å (146° apart) and 2 Ca at 2.52 and 2.72 Å. The shortest Ca–Si distance is 3.05 Å, Si–Si 3.19 Å, Zr–Zr 3.25 Å, Zr–Si 3.27 Å, Ca–Zr 3.33 Å and Ca–Ca 3.45 Å.", "Formation energy: −3.207 eV per atom, from fcc Ca (space group Fm-3m), hcp Zr (space group P6_3/mmc), Si (space group Fd-3m) and O₂ molecules.", "Magnetism: no moments survive from a start with parallel spins.", "Band gap (PBE+D3): 4.66 eV, indirect, from a point near k = (0.5, 0.27, 0) to Γ. The least direct gap is 4.72 eV, at a point near k = (0.5, 0.33, 0). Here k is in the reciprocal axes of the conventional cell."]}, "run_times": {"this_calculation": ["The learned potential PET-MAD, first guess at the structure, which DFT may not use (60 atoms): 19 s on 4 vCPUs (AMD EPYC).", "PBE+D3 single point, 2 runs (60 atoms): 27 s (12 k-points, spin-polarised) and 29 s (54 k-points) on 16 vCPUs.", "PBE+D3 relaxation (60 atoms, 12 k-points, 7 steps): 61 s on 16 vCPUs (Intel Xeon).", "PBE+D3 single point with band energies, 2 runs (60 atoms, 12 k-points): 23 s (bands at 15 k-points) and 48 s (bands at 60 k-points) on 16 vCPUs.", "s-dftd3, D3 dispersion energies at several volumes (60 atoms): 1 s on 4 vCPUs (AMD EPYC).", "Together these used 51 vCPU-minutes."]}}